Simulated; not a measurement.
{"formula": "CsPb2F5", "space_group": "I4/mmm", "property": "spin–orbit splittings at the band edges", "method": {"name": "r²SCAN with spin–orbit coupling", "program": "dft", "known_error": "In our tests on 11 semiconductors with no atom heavier than tellurium, r²SCAN's split-off energies were typically 5% under the measured ones (in Carrier and Wei, arXiv:cond-mat/0403409), while its gaps are usually too narrow, and its spin splittings have had only one test against measurement (Sakano et al., arXiv:1205.3005)."}, "notes": ["The bands, and so the gap, were made self-consistent with spin–orbit coupling, with no atom moved.", "The crystal has an inversion, which with time reversal keeps every level twofold, so no band's spins are split.", "Coordinates of k are in the reciprocal axes of the conventional cell.", "The remaining notes are on the crystal's structure and ground state.", "Without spin–orbit coupling, the gap in r²SCAN+rVV10 of a halide of Tl or Pb is typically about 10% too narrow.", "With spin–orbit coupling a gap in r²SCAN+rVV10 is usually too narrow, so it needn't be nearer the real one than the gap without."], "values": {"r²SCAN_gap_without_the_coupling_eV": 4.12, "r²SCAN_gap_with_the_coupling_eV": 3.62, "valence_top_at": "zone-boundary point k = (0.5, 0.5, 0)", "conduction_bottom_at": "zone-boundary point k = (0.5, 0.5, 0)", "valence_spin_splitting_meV": 0, "valence_spin_splitting_coefficient_α_eV_Å": 0, "conduction_spin_splitting_meV": 0, "conduction_spin_splitting_coefficient_α_eV_Å": 0}, "structure": {"cell": {"a": 4.701, "c": 13.461}, "sites": [["Cs", "2a", 0, 0, 0], ["Pb", "4e", 0, 0, 0.3281], ["F", "2b", 0, 0, 0.5], ["F", "8g", 0, 0.5, 0.1403]], "relaxed_in": "r²SCAN+rVV10", "starting_structure": "a calculated one from the Alexandria database"}, "ground_state": {"method": "r²SCAN+rVV10", "program": "dft", "energy_above_hull_meV_per_atom": 15, "magnetic_order": "none"}, "notes_on_the_results": {"notes": ["Without the coupling, neither edge is a threefold level that lies clear of the other bands, so no split-off energy is given."]}, "run_times": {"this_property": ["r²SCAN single point, 2 runs (8 atoms): 5 s (75 k-points) and 8 s (243 k-points) on 4 vCPUs (Intel Xeon).", "r²SCAN single point with band energies, 2 runs (8 atoms, 75 k-points): 6 s (bands at 4 k-points) and 13 s (bands at 55 k-points) on 4 vCPUs (Intel Xeon).", "r²SCAN+SOC single point with band energies (8 atoms, 75 k-points, with a search for the band edges over many further k-points): 4 s on 16 vCPUs (AMD EPYC).", "Together these used 3.2 vCPU-minutes."]}}